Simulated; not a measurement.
{"fragment": "Ti(HCl)CpNCl2", "formula": "TiC5H6NCl3", "abbreviations": {"Cp": "cyclopentadienyl, C5H5"}, "face": "TiN(100)", "about": "Part of a network of reactions for the thermal atomic layer deposition of TiN on itself. The slab was cut from the crystal at rev-vdW-DF2's lattice (a = 4.230 Å), and is 6.4 Å thick, with its lowest 50% of atoms held and N and Ti outermost. In rev-vdW-DF2 it had the lowest surface energy of 6 endings with the film's own formula, of 6 low-index faces that aren't polar, each in its smallest cell. In rev-vdW-DF2's tests of this slab with Cl, CO and an adatom, a finer k-mesh than the energies' moved an energy of adsorption by up to 0.03 eV (1.4%), a wider cell (where the site was the same) by 0.010 eV (0.5%), and more held layers by 0.12 eV (6.2%), where the percentages are of those energies' mean size. Its low work function can bring the program's warning of density in the vacuum, but 7.5 Å more vacuum moved the energies of NH₃, NH₂ and Br by under 0.001 eV (0.1% of their binding). Vibrations are taken on a rigid slab, so by the reduced mass the stretch of a bond to one of its N, other than H's, can be a quarter or more too low.", "method": "Plane-wave PAW DFT. rev-vdW-DF2 made the structures and vibrations, from starts that learned potentials proposed, and r²SCAN+rVV10, optB88-vdW and RPBE are single points on those structures. optB88-vdW is close kin to rev-vdW-DF2, so their agreement shows little, and RPBE has no dispersion, so it binds large fragments too weakly. A star marks what is adsorbed. Each fragment is alone in its cell on a clean face, where a film that grows is crowded and rough. Energies are electronic, with no zero-point energy unless they say so. The slab is Ti60N60, with its lowest 60 atoms held, in a cell of 1.34 nm² by 25 Å, with a dipole correction. Its k-mesh is 2×2 shifted for structures and 2×2 shifted for energies, which are extrapolated from a Gaussian smearing of 0.2 eV. Each energy had a search for lower electronic states. rev-vdW-DF2's also tested for a magnet, and the other methods have spin only where it found one. Free molecules and solids were relaxed in rev-vdW-DF2 too, in cells and meshes of their own, and each method has one cutoff for them and the slab. Atoms count as bonded within 1.22 times the sum of their covalent radii plus 0.1 Å, and hollows of different stacking aren't told apart. Wavenumbers are with the slab held still, so by the reduced mass the stretch of a bond to one of its atoms is too low, by up to about half where that atom is much the lighter.", "search": "The learned potential PET-MAD relaxed 112 starts, which were made by docking it at random sites. Another learned potential relaxed 144 more starts. DFT relaxed 3 of the proposed structures. Its state came from none of those searches' starts, but from a second search or a saddle's descent.", "known_errors": ["Against 9 binding energies of H, O and small molecules on Ru, Rh and Ir, derived from measurements, the mean absolute error was 0.33 eV (29% of the mean size) in rev-vdW-DF2, 0.49 (43%) in r²SCAN+rVV10, 0.33 (29%) in optB88-vdW and 0.29 (25%) in RPBE. In rev-vdW-DF2, all of them were too strong. RPBE's error is mostly that of NH₃ and two alkanes, which it binds too weakly or not at all. In rev-vdW-DF2, 7 differences between them of over 0.2 eV (0.61 on average) were 25% off, and 100% had the right sign. So rev-vdW-DF2 missed our pass mark (0.2 eV and 25%, with differences under 50% off and 85% right in sign). Trends between faces are barely tested. No measured case had a halogen, a precursor or a large ligand, or was on Mo or a compound.", "In all 26 whole reactions that were checked against tabulated enthalpies (of metal halides, carbonyls and RuO₄), all four methods put the way from the gaseous precursor to the film too far uphill, by a mean 1.6 to 1.9 eV a molecule (47% to 57% of the mean size). Their spread doesn't show this error, and how it's shared among the steps is unknown.", "A random 75 early fragments were searched again, about three times as hard and from another seed. In rev-vdW-DF2 that found a state over 0.1 eV lower (3% of a mean formation energy) in 6 of them, by at most 0.8 eV. The larger ones among them had had about 50 to 65 starts on PET-MAD, where later ones have 112."], "first_starts_that_became_something_else_on_PET-MAD": {"TiCpNCl2* + HCl*": 31, "TiCpNCl2* + Cl* + H*": 18, "TiCp(NH)Cl2* + Cl*": 16, "Ti(cyclo[CH(N)CHCHCHCH])Cl2* + HCl*": 11, "others": 36}, "formation_energy_eV": {"reaction": "Ti(solid) + 5 CH4(g) + 3 HCl(g) + NH3(g) → Ti(HCl)CpNCl2* + 10 H2(g)", "rev-vdW-DF2": 0.03, "r²SCAN+rVV10": -0.03, "optB88-vdW": -0.55, "RPBE": 3.33, "range": "3.88 eV, 394% of their mean size (0.58 eV without RPBE)", "signs": "differ, but only by RPBE's"}, "in_rev-vdW-DF2": {"bonded": "Ti to 1 N and 4 Ti; C to 1 Ti; Cl to 1 Ti (×2); N to 1 Ti", "bonds_to_the_slab_Å": {"Ti1–N(s)": [2.02], "Ti1–Ti(s)": [2.77, 3.0, 3.1, 3.21], "C4–Ti(s)": [2.43], "Cl14–Ti(s)": [2.48], "Cl15–Ti(s)": [2.58], "N16–Ti(s)": [1.85]}, "own_bonds_Å": {"Ti1–C4": 2.57, "C2–C4": 1.47, "Ti1–H5": 2.04, "C4–C6": 1.47, "C6–C8": 1.39, "C2–C10": 1.39, "C8–C10": 1.43, "Ti1–Cl12": 2.92, "Cl12–H13": 1.31, "Ti1–Cl14": 2.42, "Ti1–Cl15": 2.6, "Ti1–N16": 1.76}, "bader_charge_e": -1.41, "bader_charges_e": {"Ti1": 1.74, "C2": -0.12, "C4": -0.31, "C6": -0.12, "C8": -0.09, "C10": -0.09, "Cl12": -0.32, "Cl14": -0.66, "Cl15": -0.72, "N16": -1.16}, "work_function_eV": {"clean": 3.18, "with_it": 4.05}, "d_band_centre_of_the_bonded_atoms_when_clean_eV": 0.79, "largest_move_of_a_slab_atom_Å": 0.39, "wavenumbers_cm-1": "48 60 62 83 90 108 117 129 133 169 175 176 202 219 233 257 262 277 303 313 369 572 601 604 716 733 774 782 806 844 873 901 910 1018 1040 1058 1107 1171 1265 1365 1390 1446 2611 2783 3094 3102 3111 3121", "structure_Å": "Ti1 0.00 0.00 2.10; C2 -2.66 -2.39 2.47; H3 -3.33 -1.54 2.58; C4 -1.21 -2.25 2.37; H5 -0.80 -1.56 3.15; C6 -0.70 -3.62 2.51; H7 0.36 -3.86 2.65; C8 -1.77 -4.50 2.64; H9 -1.70 -5.58 2.79; C10 -2.99 -3.74 2.61; H11 -3.99 -4.14 2.75; Cl12 0.24 -0.10 5.01; H13 1.35 -0.66 4.59; Cl14 1.40 1.95 2.45; Cl15 2.14 -1.42 2.52; N16 -1.54 0.84 2.05; Ti(s) -0.94 -1.90 -0.02; Ti(s) 1.30 1.83 -0.03; Ti(s) 2.07 -1.18 -0.04; Ti(s) -1.73 1.08 0.23; N(s) 0.18 -0.04 0.09"}, "doubts": ["Some of these results are doubtful; see the notes after them."], "notes_on_the_results": {"doubts": ["In DFT 2 of its 3 starts didn't stay whole, and the lowest of those became TiCpNCl3* + H*, so this minimum may be a high and short-lived one, whose energy is no guide to how strongly the face binds it."]}, "run_times": ["a search for a fragment's poses with the learned potential PET-MAD (136 atoms): 720 s on 16 vCPUs (Intel Xeon).", "relaxations with a learned potential, and not DFT (136 atoms): 37 s on one shared H100.", "rev-vdW-DF2 relaxation of a slab, 4 runs (120 to 136 atoms): 53 to 1,008 s each on 16 vCPUs (AMD EPYC, Intel Xeon).", "rev-vdW-DF2 single point on a slab, with a search for lower electronic states, 3 runs (120 to 136 atoms): 85 to 979 s each on 16 vCPUs (AMD EPYC, Intel Xeon).", "r²SCAN+rVV10 single point on a slab, with a search for lower electronic states, 2 runs (120 to 136 atoms): 297 to 550 s each on 16 vCPUs (Intel Xeon).", "optB88-vdW single point on a slab, with a search for lower electronic states, 2 runs (120 to 136 atoms): 61 to 63 s each on 16 vCPUs (AMD EPYC).", "RPBE single point on a slab, with a search for lower electronic states, 2 runs (120 to 136 atoms): 45 s each on 16 vCPUs (AMD EPYC, Intel Xeon).", "rev-vdW-DF2 force constants of an adsorbate by finite differences in the DFT code, 3 runs (136 atoms): 679 to 1,917 s each on 16 vCPUs (AMD EPYC, Intel Xeon)."]}